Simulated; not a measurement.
{"series": "Loss of SH from P(SH)Z2 as a radical, in the gas", "what_changes": "the ligand Z, which stays", "about": "These values are gathered from the members' own records, and the series may have further members that aren't given here. A pair of members is compared in the methods that have both. The methods disagree on it if two put it in opposite orders, each by more than any stated margin, and it's otherwise too close to tell if one is within that margin. Signs are counted likewise. A percentage is null where the mean size is within the margin. Agreement between methods doesn't show that they're right.", "quantities": [{"quantity": "the reaction's enthalpy at 298 K, in kJ/mol", "methods_and_checks": ["Single points, in Gaussian bases, on PBE0-D3(BJ) structures, with shared vibrational and spin–orbit terms. CCSD(T) is in a triple-zeta basis, with MP2's correction to quadruple zeta. A member may never have been made. The check that follows covers only the members that are marked as within it. On 36 measured main-group bond enthalpies (nearly all to H, halogens or alkyls, and none of them to Ga or In), ωB97M-V is off by a mean of 10 kJ/mol (3.1%), and passes the marks that were set beforehand."], "members": [{"member": "PH2(SH) (Z = H)", "ωB97M-V": 282.6, "PBE0-D3(BJ)": 278.5, "r²SCAN-D4": 268.6, "ωB97M(2)": 279.8, "CCSD(T)": 269.8}, {"member": "PMe2(SH) (Z = Me)", "ωB97M-V": 297.1, "PBE0-D3(BJ)": 290.5, "r²SCAN-D4": 281.6, "ωB97M(2)": 296.2, "CCSD(T)": 287.1}, {"member": "PCl2(SH) (Z = Cl)", "ωB97M-V": 262.1, "PBE0-D3(BJ)": 257.1, "r²SCAN-D4": 250.5, "ωB97M(2)": 261.1, "CCSD(T)": 253.4}, {"member": "P(SH)3 (Z = SH, sulfanyl)", "ωB97M-V": 258.5, "PBE0-D3(BJ)": 253.5, "r²SCAN-D4": 244.2, "ωB97M(2)": 257.9, "CCSD(T)": 249.3}], "agreement": {"margin": 4.0, "all methods": {"on_each_member's_sign": {"agree": 4, "disagree": 0}, "on_each_pair's_order": {"agree": 5, "disagree": 0, "too_close_to_tell": 1}}, "PBE0-D3(BJ) against ωB97M-V": {"on_each_member's_sign": {"agree": 4, "disagree": 0}, "on_each_pair's_order": {"agree": 5, "disagree": 0, "too_close_to_tell": 1}, "mean_difference": -5.18, "mean_absolute_difference_as_percent_of_the_mean_size": 1.9, "mean_absolute_difference_in_changes_between_members_as_percent_of_their_mean_size": 5.5}, "r²SCAN-D4 against ωB97M-V": {"on_each_member's_sign": {"agree": 4, "disagree": 0}, "on_each_pair's_order": {"agree": 5, "disagree": 0, "too_close_to_tell": 1}, "mean_difference": -13.9, "mean_absolute_difference_as_percent_of_the_mean_size": 5.0, "mean_absolute_difference_in_changes_between_members_as_percent_of_their_mean_size": 8.8}, "ωB97M(2) against ωB97M-V": {"on_each_member's_sign": {"agree": 4, "disagree": 0}, "on_each_pair's_order": {"agree": 5, "disagree": 0, "too_close_to_tell": 1}, "mean_difference": -1.33, "mean_absolute_difference_as_percent_of_the_mean_size": 0.5, "mean_absolute_difference_in_changes_between_members_as_percent_of_their_mean_size": 4.9}, "CCSD(T) against ωB97M-V": {"on_each_member's_sign": {"agree": 4, "disagree": 0}, "on_each_pair's_order": {"agree": 5, "disagree": 0, "too_close_to_tell": 1}, "mean_difference": -10.2, "mean_absolute_difference_as_percent_of_the_mean_size": 3.7, "mean_absolute_difference_in_changes_between_members_as_percent_of_their_mean_size": 9.6}}}, {"quantity": "the length of the bond that breaks, in Å", "methods_and_checks": ["Relaxed in PBE0-D3(BJ), in the DFT code. On 33 measured gas-phase bond lengths, PBE0-D3(BJ) is off by a mean of 0.009 Å (0.5%), and passes the marks that were set beforehand."], "members": [{"member": "PH2(SH) (Z = H)", "PBE0-D3(BJ)": 2.118}, {"member": "PMe2(SH) (Z = Me)", "PBE0-D3(BJ)": 2.125}, {"member": "PCl2(SH) (Z = Cl)", "PBE0-D3(BJ)": 2.108}, {"member": "P(SH)3 (Z = SH, sulfanyl)", "PBE0-D3(BJ)": 2.123}]}]}